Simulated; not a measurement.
{"formula": "RbMnO2", "space_group": "P-1", "property": "band gap and magnetic moments under pressure", "method": {"name": "r²SCAN+U (U = 1.7 eV on Mn), from cells of slightly less and more volume with the shape and atoms relaxed, at 0 K", "program": "dft", "known_error": "In our tests of r²SCAN on nine mostly stiff crystals without moments, the gap's dE/d ln V was on average 1.0 eV from the measured one and its dE/dP 7 meV per GPa, though a soft crystal's error per GPa can be many times that, and those tests say nothing of a magnet's slopes."}, "notes": ["The remaining notes are on the crystal's structure and ground state.", "In our tests on oxides, the gap in r²SCAN with a U missed measured ones by 0.5 eV on average, and was about as often too wide as too narrow.", "r²SCAN+U can choose the wrong magnetic order, or give one to a crystal that really has none."], "caution": "Some of these results are doubtful; see the notes after them.", "values": {"gap_slope_with_pressure_meV_per_GPa": 17.2, "gap_slope_with_log_volume_eV": -0.79, "least_direct_gap_slope_with_log_volume_eV": -0.78, "log_moment_slope_with_log_volume": 0.1, "hydrostatic_bulk_modulus_GPa": 46.1}, "structure": {"cell": {"a": 6.564, "b": 7.725, "c": 8.498, "alpha": 77.54, "beta": 88.49, "gamma": 78.83}, "sites": [["Rb", "2i", 0.0191, 0.457, 0.2673], ["Rb", "2i", 0.1535, 0.1113, 0.6185], ["Rb", "2i", 0.1724, 0.1291, 0.0288], ["Mn", "2i", 0.4016, 0.6729, 0.0487], ["Mn", "2i", 0.404, 0.6764, 0.3816], ["Mn", "2i", 0.4156, 0.6777, 0.7144], ["O", "2i", 0.2128, 0.763, 0.2007], ["O", "2i", 0.2277, 0.7686, 0.5365], ["O", "2i", 0.2284, 0.7772, 0.8626], ["O", "2i", 0.3888, 0.3807, 0.4464], ["O", "2i", 0.3897, 0.382, 0.1075], ["O", "2i", 0.3968, 0.3734, 0.7794]], "relaxed_in": "r²SCAN+U (U = 1.7 eV on Mn)", "starting_structure": "a calculated one from the Materials Project"}, "ground_state": {"method": "r²SCAN+U", "program": "dft", "energy_above_hull_meV_per_atom": 0, "band_gap_eV": 2.74, "magnetic_order": "antiferromagnetic"}, "notes_on_the_results": {"notes": ["With 2% less and more volume (steps of 0.02 in ln V), and the shape and atoms relaxed, in the same magnetic order, the pressure changes by +0.98 and −0.87 GPa, which is a bulk modulus of 46.1 GPa. Each 1% of volume changes a by 0.23%, b by 0.72% and c by 0.14%, and the angles too.", "The r²SCAN+U gap changes by +13 meV when squeezed and by −19 meV when stretched, so dE/d ln V is −0.79 eV and dE/dP is 17.2 meV per GPa.", "The least direct gap changes by +15 meV when squeezed and by −16 meV when stretched, so its dE/d ln V is −0.78 eV and its dE/dP is 16.9 meV per GPa.", "The integral of the spin density's size, which is 1.03 μB per atom, changes by −0.20% when squeezed and by +0.19% when stretched, so d ln m/d ln V is 0.10.", "A slope of under 1 eV in the volume is within the method's error, so even its sign is unsure."]}, "run_times": {"this_property": ["r²SCAN+U relaxation in a fixed cell, 11 runs (48 atoms, 48 k-points, spin-polarised): from 70 s (2 steps) to 2.4 min (5 steps) on 16 vCPUs (AMD EPYC), summing to 20 min.", "r²SCAN+U single point with band energies, 3 runs (48 atoms, 48 k-points, spin-polarised): from 1.8 min (bands at 67 k-points) to 2.7 min (bands at 66 k-points) on 16 vCPUs (AMD EPYC), summing to 6.8 min.", "Together these used 7.0 vCPU-hours."]}}